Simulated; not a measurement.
{"formula": "Gd4Ni13C4", "space_group": "Cmmm", "property": "Bader charges", "method": {"name": "r²SCAN, with Bader's analysis of the density", "program": "our DFT code", "known_error": "In our tests on over 100 crystals, our DFT code's and VASP's mean charges of an element differed by 0.01 e in the median, and by about 0.3 e at most, in perchlorates, where our DFT code's match a calculation with all the electrons."}, "notes": ["Sites are numbered by element in the order of the structure's list, and are given only where an element's atoms differ by 0.05 e or more.", "A Bader charge is not an oxidation state: in a salt it's usually smaller, and in an alloy it also counts how the atoms share the space.", "Our own script averages the atoms' charges, and gives any maximum of the density on a bond between two like atoms of a non-metal or metalloid to those atoms.", "Electrons between the atoms, as in an electride, count as an atom's unless the density has a maximum there.", "The remaining notes are on the crystal's structure and ground state.", "r²SCAN can give a metal moments that are too large, or that the real one lacks, and can choose the wrong order."], "caution": "The crystal's structure or ground state is in some doubt; see the notes after the results.", "values": {"mean_charges_e": {"Gd": 1.55, "Ni": -0.18, "C": -0.98}, "charges_of_unlike_sites_e": {"Gd1": 1.62, "Gd2": 1.48, "Ni1": -0.33, "Ni2": 0.03, "Ni3": -0.42, "Ni4": -0.12, "Ni5": -0.17, "C1": -1.1, "C2": -0.86}, "mean_basin_volumes_Å3": {"Gd": 15.9, "Ni": 12.9, "C": 9.4}}, "structure": {"cell": {"a": 11.706, "b": 11.92, "c": 3.865}, "sites": [["Gd", "4g", 0.1531, 0, 0], ["Gd", "4i", 0, 0.311, 0], ["Ni", "2c", 0.5, 0, 0.5], ["Ni", "4e", 0.25, 0.25, 0], ["Ni", "4g", 0.3778, 0, 0], ["Ni", "8q", 0.1082, 0.1766, 0.5], ["Ni", "8q", 0.1815, 0.3916, 0.5], ["C", "4f", 0.25, 0.25, 0.5], ["C", "4j", 0, 0.057, 0.5]], "relaxed_in": "r²SCAN", "starting_structure": "a calculated one from the Materials Project"}, "ground_state": {"method": "r²SCAN", "program": "our DFT code", "energy_above_hull_meV_per_atom": 10, "magnetic_order": "ferrimagnetic", "kind_of_order_is_decided_in_this_method": false}, "notes_on_the_results": {"notes": ["The remaining notes are on the crystal's structure and ground state.", "The magnetic order is undecided, since the lowest states are too close to rank with confidence."]}, "run_times": {"this_property": ["Our DFT code, r²SCAN single point with Bader charges (21 atoms, 324 k-points, spin-polarised): 2.2 min on 16 vCPUs (AMD EPYC)."]}}